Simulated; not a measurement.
{"material": "amorphous AlGaO₃ on GaN", "family": "amorphous insulators on GaN and silicon carbide", "design": {"channel": "GaN", "host": "Ga", "guest": "Al", "share": 0.5, "nitrogen": 0}, "what": "one periodic stack of amorphous AlGaO₃ and GaN(0001), with two interfaces", "formula": "Al26Ga146H18N120O87", "method": "Quenched from the melt with the learned potential PET-MAD, and partly relaxed in r²SCAN with the channel's inner planes held. The barriers use this stack's line-up, HSE06 edges for the channel, and dielectric-dependent PBE0 edges for the vibrating glass. The channel is two mirrored halves, whose backs are capped with hydrogen and face each other across a gap.", "check_against_measurements": {"summary": "Barriers for holes were compared with 18 photoemission values from three groups, mostly of simple oxides on GaN. A change of insulator within one group's values was 0.63 eV off, against 1.03 eV for predicting no change, but among the metal oxides alone it was hardly better than predicting no change. Barriers for electrons failed the same check (1.6 eV off, no better than no change), and oxynitrides, the interface's own dipole and the other properties are unchecked.", "properties": {"barrier for holes": {"bar": "missed, with an error in a change of 0.63 eV, where 0.5 was allowed and predicting no change gives 1.03", "least_change_taken_as_resolved": "0.65 eV"}}, "failed": {"barrier for electrons": "an error in a change of 1.63 eV, against a bar of 0.50 and 1.60 for predicting no change"}}, "caveats": ["The hybrid's gaps of these glasses can miss those of real films by about 2 eV either way. Silica's is 9.9 eV against a measured 8.9 (Afanas'ev and Stesmans, 2000), and MgO's barriers on GaN are 2.3 eV for holes and 0.1 for electrons, against a measured 1.2 and 2.8 (Supardan and colleagues, 2019)."], "caution": "Some of these results are doubtful; see the notes after them.", "against_photoemission": "This very pair wasn't compared. In the check's Al₂O₃ on GaN, the insulator's conduction edge over the channel's valence edge is 0.13 eV above the median of 3 series of measurements (whose values span 0.8 eV), and the barrier for holes is within 0.1 eV of the median of 2 series of measurements (whose values span 0.8 eV). In the check's Al₀.₆₄Ti₀.₃₆O₁.₆₈ on GaN, the insulator's conduction edge over the channel's valence edge is 1.55 eV above one group's measured value, and the barrier for holes is 0.66 eV above one group's measured value. In the check's Ga₂O₃ on GaN, the insulator's conduction edge over the channel's valence edge is 0.38 eV below one group's measured value, and the barrier for holes is within 0.1 eV of one group's measured value. This design may miss by another amount.", "quench_ps": 13.8, "barriers_ev": {"electrons": 1.244, "holes": 1.429}, "r2scan_gap_at_one_k_point_ev": 2.358, "largest_force_left_ev_angstrom": 0.136, "structure_from_learned_potential": {"lattice_angstrom": [[9.567, 5.524, 0.0], [-9.567, 5.524, 0.0], [0.0, 0.0, 45.952]], "sites_fractional": [["Ga", 0.0015, 0.4991, 0.6092], ["Ga", 0.1693, 0.83, 0.6109], ["Ga", 0.007, 0.9954, 0.6124], ["Ga", 0.1639, 0.3236, 0.612], ["Ga", 0.3308, 0.6563, 0.6074], ["Ga", 0.3329, 0.1672, 0.6127], ["Ga", 0.5, 0.4946, 0.6095], ["Ga", 0.6619, 0.8256, 0.6087], ["Ga", 0.5005, 0.9989, 0.6108], ["Ga", 0.6684, 0.3356, 0.6094], ["Ga", 0.8373, 0.6654, 0.6107], ["Ga", 0.8315, 0.1527, 0.6112], ["N", 0.1677, 0.663, 0.5955], ["N", 0.3355, 0.002, 0.5977], ["N", 0.1667, 0.1612, 0.5967], ["N", 0.3301, 0.4876, 0.5954], ["N", 0.4966, 0.8306, 0.596], ["N", 0.4988, 0.3281, 0.5963], ["N", 0.6679, 0.662, 0.5964], ["N", 0.8356, 0.9899, 0.597], ["N", 0.6698, 0.1652, 0.598], ["N", 0.8358, 0.4989, 0.5959], ["N", 0.0037, 0.8309, 0.5965], ["N", 0.9968, 0.3264, 0.5981], ["Ga", 0.1666, 0.6667, 0.5535], ["Ga", 0.3334, 0.0008, 0.5548], ["Ga", 0.1669, 0.1658, 0.5545], ["Ga", 0.3325, 0.4973, 0.5535], ["Ga", 0.4994, 0.8335, 0.5536], ["Ga", 0.499, 0.332, 0.554], ["Ga", 0.6672, 0.6658, 0.5539], ["Ga", 0.8347, 0.9987, 0.5543], ["Ga", 0.6674, 0.1666, 0.5545], ["Ga", 0.8338, 0.5004, 0.5537], ["Ga", 0.0006, 0.8336, 0.5544], ["Ga", 0.0, 0.3323, 0.5547], ["N", 0.0, 0.5, 0.5401], ["N", 0.1667, 0.8333, 0.5401], ["N", 0.0, 0.0, 0.5401], ["N", 0.1667, 0.3333, 0.5401], ["N", 0.3333, 0.6667, 0.5401], ["N", 0.3333, 0.1667, 0.5401], ["N", 0.5, 0.5, 0.5401], ["N", 0.6667, 0.8333, 0.5401], ["N", 0.5, 0.0, 0.5401], ["N", 0.6667, 0.3333, 0.5401], ["N", 0.8333, 0.6667, 0.5401], ["N", 0.8333, 0.1667, 0.5401], ["Ga", 0.0, 0.5, 0.4975], ["Ga", 0.1667, 0.8333, 0.4975], ["Ga", 0.0, 0.0, 0.4975], ["Ga", 0.1667, 0.3333, 0.4975], ["Ga", 0.3333, 0.6667, 0.4975], ["Ga", 0.3333, 0.1667, 0.4975], ["Ga", 0.5, 0.5, 0.4975], ["Ga", 0.6667, 0.8333, 0.4975], ["Ga", 0.5, 0.0, 0.4975], ["Ga", 0.6667, 0.3333, 0.4975], ["Ga", 0.8333, 0.6667, 0.4975], ["Ga", 0.8333, 0.1667, 0.4975], ["N", 0.1667, 0.6667, 0.4836], ["N", 0.3333, 1.0, 0.4836], ["N", 0.1667, 0.1667, 0.4836], ["N", 0.3333, 0.5, 0.4836], ["N", 0.5, 0.8333, 0.4836], ["N", 0.5, 0.3333, 0.4836], ["N", 0.6667, 0.6667, 0.4836], ["N", 0.8333, 1.0, 0.4836], ["N", 0.6667, 0.1667, 0.4836], ["N", 0.8333, 0.5, 0.4836], ["N", 0.0, 0.8333, 0.4836], ["N", 1.0, 0.3333, 0.4836], ["Ga", 0.1667, 0.6667, 0.441], ["Ga", 0.3333, 1.0, 0.441], ["Ga", 0.1667, 0.1667, 0.441], ["Ga", 0.3333, 0.5, 0.441], ["Ga", 0.5, 0.8333, 0.441], ["Ga", 0.5, 0.3333, 0.441], ["Ga", 0.6667, 0.6667, 0.441], ["Ga", 0.8333, 1.0, 0.441], ["Ga", 0.6667, 0.1667, 0.441], ["Ga", 0.8333, 0.5, 0.441], ["Ga", 0.0, 0.8333, 0.441], ["Ga", 1.0, 0.3333, 0.441], ["N", 0.0, 0.5, 0.4271], ["N", 0.1667, 0.8333, 0.4271], ["N", 0.0, 0.0, 0.4271], ["N", 0.1667, 0.3333, 0.4271], ["N", 0.3333, 0.6667, 0.4271], ["N", 0.3333, 0.1667, 0.4271], ["N", 0.5, 0.5, 0.4271], ["N", 0.6667, 0.8333, 0.4271], ["N", 0.5, 0.0, 0.4271], ["N", 0.6667, 0.3333, 0.4271], ["N", 0.8333, 0.6667, 0.4271], ["N", 0.8333, 0.1667, 0.4271], ["Ga", 0.0, 0.5, 0.3845], ["Ga", 0.1667, 0.8333, 0.3845], ["Ga", 0.0, 0.0, 0.3845], ["Ga", 0.1667, 0.3333, 0.3845], ["Ga", 0.3333, 0.6667, 0.3845], ["Ga", 0.3333, 0.1667, 0.3845], ["Ga", 0.5, 0.5, 0.3845], ["Ga", 0.6667, 0.8333, 0.3845], ["Ga", 0.5, 0.0, 0.3845], ["Ga", 0.6667, 0.3333, 0.3845], ["Ga", 0.8333, 0.6667, 0.3845], ["Ga", 0.8333, 0.1667, 0.3845], ["N", 0.1667, 0.6667, 0.3706], ["N", 0.3333, 1.0, 0.3706], ["N", 0.1667, 0.1667, 0.3706], ["N", 0.3333, 0.5, 0.3706], ["N", 0.5, 0.8333, 0.3706], ["N", 0.5, 0.3333, 0.3706], ["N", 0.6667, 0.6667, 0.3706], ["N", 0.8333, 1.0, 0.3706], ["N", 0.6667, 0.1667, 0.3706], ["N", 0.8333, 0.5, 0.3706], ["N", 0.0, 0.8333, 0.3706], ["N", 1.0, 0.3333, 0.3706], ["H", 0.3333, 1.0, 0.3484], ["H", 0.1667, 0.1667, 0.3484], ["H", 0.3333, 0.5, 0.3484], ["H", 0.5, 0.8333, 0.3484], ["H", 0.6667, 0.6667, 0.3484], ["H", 0.6667, 0.1667, 0.3484], ["H", 0.8333, 0.5, 0.3484], ["H", 0.0, 0.8333, 0.3484], ["H", 1.0, 0.3333, 0.3484], ["Ga", 0.9954, 0.4958, 0.0007], ["Ga", 0.1623, 0.8359, 0.0015], ["Ga", 0.0094, 0.0095, 0.0015], ["Ga", 0.1753, 0.3394, 0.9984], ["Ga", 0.3246, 0.6643, 0.9994], ["Ga", 0.3437, 0.1729, 0.0005], ["Ga", 0.5046, 0.5049, 0.0004], ["Ga", 0.6673, 0.8311, 0.9996], ["Ga", 0.4999, 0.0012, 0.0003], ["Ga", 0.6711, 0.3407, 0.0023], ["Ga", 0.8358, 0.6713, 0.9999], ["Ga", 0.8276, 0.16, 0.995], ["N", 0.1615, 0.6663, 0.0143], ["N", 0.3342, 0.0014, 0.0142], ["N", 0.1762, 0.1758, 0.0142], ["N", 0.3361, 0.5059, 0.0135], ["N", 0.4962, 0.8314, 0.0128], ["N", 0.5039, 0.3387, 0.0155], ["N", 0.6701, 0.6676, 0.0147], ["N", 0.8359, 0.0028, 0.0127], ["N", 0.6685, 0.168, 0.0126], ["N", 0.8377, 0.5063, 0.0153], ["N", 0.9992, 0.8382, 0.0148], ["N", 0.9991, 0.3268, 0.0114], ["Ga", 0.166, 0.6664, 0.0566], ["Ga", 0.3337, 0.0006, 0.0566], ["Ga", 0.1684, 0.1685, 0.0565], ["Ga", 0.3337, 0.5007, 0.0562], ["Ga", 0.4993, 0.8325, 0.0559], ["Ga", 0.5003, 0.3342, 0.0571], ["Ga", 0.6674, 0.6666, 0.0566], ["Ga", 0.8336, 0.0009, 0.0557], ["Ga", 0.6678, 0.1668, 0.0559], ["Ga", 0.8343, 0.5016, 0.057], ["Ga", 0.9994, 0.8335, 0.0569], ["Ga", 0.9995, 0.3312, 0.0552], ["N", 0.0, 0.5, 0.0704], ["N", 0.1667, 0.8333, 0.0704], ["N", 0.0, 0.0, 0.0704], ["N", 0.1667, 0.3333, 0.0704], ["N", 0.3333, 0.6667, 0.0704], ["N", 0.3333, 0.1667, 0.0704], ["N", 0.5, 0.5, 0.0704], ["N", 0.6667, 0.8333, 0.0704], ["N", 0.5, 0.0, 0.0704], ["N", 0.6667, 0.3333, 0.0704], ["N", 0.8333, 0.6667, 0.0704], ["N", 0.8333, 0.1667, 0.0704], ["Ga", 0.0, 0.5, 0.113], ["Ga", 0.1667, 0.8333, 0.113], ["Ga", 0.0, 0.0, 0.113], ["Ga", 0.1667, 0.3333, 0.113], ["Ga", 0.3333, 0.6667, 0.113], ["Ga", 0.3333, 0.1667, 0.113], ["Ga", 0.5, 0.5, 0.113], ["Ga", 0.6667, 0.8333, 0.113], ["Ga", 0.5, 0.0, 0.113], ["Ga", 0.6667, 0.3333, 0.113], ["Ga", 0.8333, 0.6667, 0.113], ["Ga", 0.8333, 0.1667, 0.113], ["N", 0.1667, 0.6667, 0.127], ["N", 0.3333, 1.0, 0.127], ["N", 0.1667, 0.1667, 0.127], ["N", 0.3333, 0.5, 0.127], ["N", 0.5, 0.8333, 0.127], ["N", 0.5, 0.3333, 0.127], ["N", 0.6667, 0.6667, 0.127], ["N", 0.8333, 1.0, 0.127], ["N", 0.6667, 0.1667, 0.127], ["N", 0.8333, 0.5, 0.127], ["N", 0.0, 0.8333, 0.127], ["N", 1.0, 0.3333, 0.127], ["Ga", 0.1667, 0.6667, 0.1696], ["Ga", 0.3333, 1.0, 0.1696], ["Ga", 0.1667, 0.1667, 0.1696], ["Ga", 0.3333, 0.5, 0.1696], ["Ga", 0.5, 0.8333, 0.1696], ["Ga", 0.5, 0.3333, 0.1696], ["Ga", 0.6667, 0.6667, 0.1696], ["Ga", 0.8333, 1.0, 0.1696], ["Ga", 0.6667, 0.1667, 0.1696], ["Ga", 0.8333, 0.5, 0.1696], ["Ga", 0.0, 0.8333, 0.1696], ["Ga", 1.0, 0.3333, 0.1696], ["N", 0.0, 0.5, 0.1835], ["N", 0.1667, 0.8333, 0.1835], ["N", 0.0, 0.0, 0.1835], ["N", 0.1667, 0.3333, 0.1835], ["N", 0.3333, 0.6667, 0.1835], ["N", 0.3333, 0.1667, 0.1835], ["N", 0.5, 0.5, 0.1835], ["N", 0.6667, 0.8333, 0.1835], ["N", 0.5, 0.0, 0.1835], ["N", 0.6667, 0.3333, 0.1835], ["N", 0.8333, 0.6667, 0.1835], ["N", 0.8333, 0.1667, 0.1835], ["Ga", 0.0, 0.5, 0.2261], ["Ga", 0.1667, 0.8333, 0.2261], ["Ga", 0.0, 0.0, 0.2261], ["Ga", 0.1667, 0.3333, 0.2261], ["Ga", 0.3333, 0.6667, 0.2261], ["Ga", 0.3333, 0.1667, 0.2261], ["Ga", 0.5, 0.5, 0.2261], ["Ga", 0.6667, 0.8333, 0.2261], ["Ga", 0.5, 0.0, 0.2261], ["Ga", 0.6667, 0.3333, 0.2261], ["Ga", 0.8333, 0.6667, 0.2261], ["Ga", 0.8333, 0.1667, 0.2261], ["N", 0.1667, 0.6667, 0.24], ["N", 0.3333, 1.0, 0.24], ["N", 0.1667, 0.1667, 0.24], ["N", 0.3333, 0.5, 0.24], ["N", 0.5, 0.8333, 0.24], ["N", 0.5, 0.3333, 0.24], ["N", 0.6667, 0.6667, 0.24], ["N", 0.8333, 1.0, 0.24], ["N", 0.6667, 0.1667, 0.24], ["N", 0.8333, 0.5, 0.24], ["N", 0.0, 0.8333, 0.24], ["N", 1.0, 0.3333, 0.24], ["H", 0.3333, 1.0, 0.2622], ["H", 0.1667, 0.1667, 0.2622], ["H", 0.3333, 0.5, 0.2622], ["H", 0.5, 0.8333, 0.2622], ["H", 0.6667, 0.6667, 0.2622], ["H", 0.6667, 0.1667, 0.2622], ["H", 0.8333, 0.5, 0.2622], ["H", 0.0, 0.8333, 0.2622], ["H", 1.0, 0.3333, 0.2622], ["O", 0.4137, 0.3555, 0.9159], ["O", 0.2158, 0.9544, 0.7567], ["O", 0.9145, 0.2928, 0.7364], ["O", 0.6557, 0.012, 0.6984], ["Al", 0.7969, 0.2917, 0.7596], ["O", 0.205, 0.6891, 0.7399], ["Ga", 0.516, 0.549, 0.7281], ["O", 0.6859, 0.3819, 0.9637], ["O", 0.2713, 0.3705, 0.8105], ["O", 0.0438, 0.9853, 0.6528], ["O", 0.7728, 0.4311, 0.8569], ["O", 0.7314, 0.4096, 0.7542], ["Al", 0.6612, 0.3456, 0.889], ["Al", 0.8219, 0.5832, 0.7392], ["O", 0.6255, 0.206, 0.9113], ["Ga", 0.1091, 0.6278, 0.7758], ["O", 0.0097, 0.5146, 0.6499], ["Al", 0.1748, 0.4313, 0.8717], ["O", 0.3176, 0.4029, 0.8669], ["O", 0.1113, 0.4178, 0.6943], ["O", 0.5126, 0.5027, 0.9605], ["O", 0.4804, 0.987, 0.959], ["O", 0.9624, 0.4638, 0.9609], ["Ga", 0.6062, 0.3894, 0.8352], ["Al", 0.4552, 0.7952, 0.8957], ["O", 0.0235, 0.8541, 0.7075], ["O", 0.6632, 0.801, 0.9615], ["Al", 0.5441, 0.3734, 0.9425], ["O", 0.5807, 0.5376, 0.8256], ["O", 0.5921, 0.2921, 0.8027], ["Al", 0.5569, 0.3389, 0.7679], ["Ga", 0.9986, 0.8599, 0.9413], ["O", 0.2619, 0.5703, 0.846], ["O", 0.9026, 0.978, 0.859], ["Ga", 0.6379, 0.125, 0.8047], ["Al", 0.1255, 0.7516, 0.8966], ["O", 0.236, 0.142, 0.7095], ["O", 0.4308, 0.8449, 0.8592], ["O", 0.7008, 0.6478, 0.7482], ["O", 0.1725, 0.1646, 0.906], ["O", 0.0104, 0.1458, 0.7004], ["O", 0.3056, 0.727, 0.6896], ["O", 0.4325, 0.6422, 0.9095], ["O", 0.4464, 0.0215, 0.8112], ["O", 0.1638, 0.8478, 0.9611], ["Al", 0.7224, 0.9369, 0.6726], ["Ga", 0.0793, 0.3108, 0.7284], ["O", 0.8742, 0.7138, 0.8497], ["O", 0.5107, 0.0131, 0.6518], ["Ga", 0.9235, 0.9618, 0.7209], ["O", 0.9844, 0.674, 0.7572], ["O", 0.7129, 0.0906, 0.8433], ["O", 0.2744, 0.7547, 0.799], ["O", 0.816, 0.0921, 0.6507], ["Al", 0.3915, 0.1336, 0.7145], ["Ga", 0.0414, 0.0063, 0.8858], ["Al", 0.6248, 0.0829, 0.9334], ["O", 0.5036, 0.5043, 0.6499], ["O", 0.6678, 0.3795, 0.6485], ["O", 0.196, 0.1235, 0.8557], ["O", 0.0879, 0.8822, 0.9044], ["Ga", 0.3459, 0.0424, 0.7845], ["Ga", 0.8926, 0.1247, 0.8418], ["O", 0.5372, 0.2058, 0.6918], ["O", 0.3324, 0.2044, 0.6531], ["Ga", 0.2633, 0.7332, 0.839], ["Al", 0.3598, 0.6949, 0.7243], ["Al", 0.8449, 0.5221, 0.9421], ["Al", 0.5925, 0.9065, 0.8409], ["Al", 0.3295, 0.2624, 0.8816], ["O", 0.8458, 0.5674, 0.7026], ["O", 0.9929, 0.5536, 0.8135], ["O", 0.1912, 0.2827, 0.7532], ["Al", 0.4444, 0.7926, 0.786], ["O", 0.504, 0.6768, 0.7013], ["O", 0.3219, 0.6032, 0.6461], ["O", 0.2158, 0.3555, 0.9577], ["O", 0.7043, 0.4734, 0.916], ["O", 0.5999, 0.9183, 0.8024], ["Al", 0.1619, 0.1491, 0.6737], ["O", 0.7828, 0.8083, 0.802], ["O", 0.8925, 0.9212, 0.9175], ["O", 0.1324, 0.4678, 0.7811], ["O", 0.7727, 0.1051, 0.9549], ["O", 0.8764, 0.6846, 0.9595], ["O", 0.6095, 0.9395, 0.9117], ["Al", 0.7889, 0.8018, 0.8425], ["Al", 0.8807, 0.9656, 0.781], ["Al", 0.2942, 0.4432, 0.7745], ["O", 0.8666, 0.6733, 0.6501], ["O", 0.0641, 0.0298, 0.9624], ["O", 0.8177, 0.8672, 0.6883], ["Al", 0.6425, 0.1456, 0.6774], ["O", 0.9754, 0.1049, 0.8074], ["O", 0.3784, 0.2064, 0.9608], ["Ga", 0.3121, 0.836, 0.9475], ["O", 0.0154, 0.0016, 0.7558], ["O", 0.6291, 0.7817, 0.8537], ["O", 0.3491, 0.5468, 0.7419], ["O", 0.1072, 0.6991, 0.8604], ["Ga", 0.0078, 0.3926, 0.8119], ["O", 0.8148, 0.2921, 0.6761], ["O", 0.6148, 0.8018, 0.6484], ["O", 0.7836, 0.9573, 0.7487], ["O", 0.641, 0.1265, 0.7603], ["O", 0.2651, 0.6502, 0.9587], ["O", 0.3249, 0.9545, 0.7077], ["O", 0.427, 0.1859, 0.7516], ["Ga", 0.6234, 0.6359, 0.7875], ["Ga", 0.7494, 0.9289, 0.9344], ["Ga", 0.5083, 0.3512, 0.6705], ["O", 0.1387, 0.4495, 0.9071], ["Ga", 0.216, 0.1927, 0.9444], ["O", 0.1155, 0.2637, 0.6506], ["Al", 0.1051, 0.529, 0.9358], ["O", 0.8327, 0.2681, 0.7968], ["O", 0.1871, 0.8192, 0.6498], ["O", 0.4855, 0.4507, 0.7695], ["Al", 0.9436, 0.8195, 0.6731], ["Ga", 0.6427, 0.9884, 0.739], ["O", 0.4772, 0.8315, 0.7486], ["O", 0.023, 0.3152, 0.848], ["Ga", 0.401, 0.5214, 0.8337], ["O", 0.3012, 0.8069, 0.9082], ["Al", 0.4822, 0.6406, 0.6643], ["Al", 0.1985, 0.1203, 0.7522], ["Ga", 0.3404, 0.8956, 0.6723], ["Ga", 0.8392, 0.4799, 0.6699], ["Ga", 0.1421, 0.8151, 0.7301], ["Al", 0.9278, 0.5963, 0.845], ["O", 0.4495, 0.6372, 0.7959], ["O", 0.0124, 0.6079, 0.9182], ["O", 0.5029, 0.2951, 0.8679], ["O", 0.2464, 0.1321, 0.7912], ["Ga", 0.3837, 0.4974, 0.9327], ["Ga", 0.173, 0.5722, 0.6707], ["Ga", 0.9633, 0.2549, 0.6736], ["Ga", 0.1723, 0.1819, 0.82], ["O", 0.4953, 0.4025, 0.7073]]}, "structure_after_r2scan": {"lattice_angstrom": [[9.567, 5.524, 0.0], [-9.567, 5.524, 0.0], [0.0, 0.0, 45.952]], "sites_fractional": [["Ga", 0.0003, 0.5, 0.6096], ["Ga", 0.1685, 0.8308, 0.6112], ["Ga", 0.0058, 0.9958, 0.6127], ["Ga", 0.1625, 0.3243, 0.6123], ["Ga", 0.3295, 0.6571, 0.6078], ["Ga", 0.3312, 0.1684, 0.613], ["Ga", 0.4986, 0.4958, 0.61], ["Ga", 0.6606, 0.8266, 0.609], ["Ga", 0.4989, 0.9998, 0.6112], ["Ga", 0.6668, 0.3368, 0.6099], ["Ga", 0.8362, 0.6667, 0.6111], ["Ga", 0.8302, 0.1536, 0.6116], ["N", 0.1666, 0.6635, 0.5957], ["N", 0.3345, 0.0032, 0.5978], ["N", 0.1651, 0.1619, 0.5969], ["N", 0.329, 0.4886, 0.5956], ["N", 0.4954, 0.8315, 0.5963], ["N", 0.4975, 0.3295, 0.5966], ["N", 0.6667, 0.663, 0.5966], ["N", 0.8344, 0.9908, 0.5972], ["N", 0.6685, 0.1663, 0.5982], ["N", 0.8346, 0.4999, 0.5962], ["N", 0.0031, 0.8317, 0.5967], ["N", 0.9956, 0.3272, 0.5983], ["Ga", 0.1665, 0.6668, 0.5537], ["Ga", 0.3333, 0.001, 0.555], ["Ga", 0.1668, 0.1659, 0.5547], ["Ga", 0.3324, 0.4973, 0.5538], ["Ga", 0.4993, 0.8336, 0.5538], ["Ga", 0.4988, 0.3321, 0.5543], ["Ga", 0.6672, 0.6659, 0.5542], ["Ga", 0.8347, 0.9987, 0.5545], ["Ga", 0.6672, 0.1666, 0.5548], ["Ga", 0.8338, 0.5005, 0.554], ["Ga", 0.0006, 0.8337, 0.5546], ["Ga", 1.0, 0.3324, 0.5549], ["N", 0.0, 0.5, 0.5401], ["N", 0.1667, 0.8333, 0.5401], ["N", 0.0, 0.0, 0.5401], ["N", 0.1667, 0.3333, 0.5401], ["N", 0.3333, 0.6667, 0.5401], ["N", 0.3333, 0.1667, 0.5401], ["N", 0.5, 0.5, 0.5401], ["N", 0.6667, 0.8333, 0.5401], ["N", 0.5, 0.0, 0.5401], ["N", 0.6667, 0.3333, 0.5401], ["N", 0.8333, 0.6667, 0.5401], ["N", 0.8333, 0.1667, 0.5401], ["Ga", 0.0, 0.5, 0.4975], ["Ga", 0.1667, 0.8333, 0.4975], ["Ga", 0.0, 0.0, 0.4975], ["Ga", 0.1667, 0.3333, 0.4975], ["Ga", 0.3333, 0.6667, 0.4975], ["Ga", 0.3333, 0.1667, 0.4975], ["Ga", 0.5, 0.5, 0.4975], ["Ga", 0.6667, 0.8333, 0.4975], ["Ga", 0.5, 0.0, 0.4975], ["Ga", 0.6667, 0.3333, 0.4975], ["Ga", 0.8333, 0.6667, 0.4975], ["Ga", 0.8333, 0.1667, 0.4975], ["N", 0.1667, 0.6667, 0.4836], ["N", 0.3333, 1.0, 0.4836], ["N", 0.1667, 0.1667, 0.4836], ["N", 0.3333, 0.5, 0.4836], ["N", 0.5, 0.8333, 0.4836], ["N", 0.5, 0.3333, 0.4836], ["N", 0.6667, 0.6667, 0.4836], ["N", 0.8333, 1.0, 0.4836], ["N", 0.6667, 0.1667, 0.4836], ["N", 0.8333, 0.5, 0.4836], ["N", 0.0, 0.8333, 0.4836], ["N", 1.0, 0.3333, 0.4836], ["Ga", 0.1667, 0.6667, 0.441], ["Ga", 0.3333, 1.0, 0.441], ["Ga", 0.1667, 0.1667, 0.441], ["Ga", 0.3333, 0.5, 0.441], ["Ga", 0.5, 0.8333, 0.441], ["Ga", 0.5, 0.3333, 0.441], ["Ga", 0.6667, 0.6667, 0.441], ["Ga", 0.8333, 1.0, 0.441], ["Ga", 0.6667, 0.1667, 0.441], ["Ga", 0.8333, 0.5, 0.441], ["Ga", 0.0, 0.8333, 0.441], ["Ga", 1.0, 0.3333, 0.441], ["N", 0.0, 0.5, 0.4271], ["N", 0.1667, 0.8333, 0.4271], ["N", 0.0, 0.0, 0.4271], ["N", 0.1667, 0.3333, 0.4271], ["N", 0.3333, 0.6667, 0.4271], ["N", 0.3333, 0.1667, 0.4271], ["N", 0.5, 0.5, 0.4271], ["N", 0.6667, 0.8333, 0.4271], ["N", 0.5, 0.0, 0.4271], ["N", 0.6667, 0.3333, 0.4271], ["N", 0.8333, 0.6667, 0.4271], ["N", 0.8333, 0.1667, 0.4271], ["Ga", 0.0, 0.5, 0.3845], ["Ga", 0.1667, 0.8333, 0.3845], ["Ga", 0.0, 0.0, 0.3845], ["Ga", 0.1667, 0.3333, 0.3845], ["Ga", 0.3333, 0.6667, 0.3845], ["Ga", 0.3333, 0.1667, 0.3845], ["Ga", 0.5, 0.5, 0.3845], ["Ga", 0.6667, 0.8333, 0.3845], ["Ga", 0.5, 0.0, 0.3845], ["Ga", 0.6667, 0.3333, 0.3845], ["Ga", 0.8333, 0.6667, 0.3845], ["Ga", 0.8333, 0.1667, 0.3845], ["N", 0.1667, 0.6667, 0.3706], ["N", 0.3333, 1.0, 0.3706], ["N", 0.1667, 0.1667, 0.3706], ["N", 0.3333, 0.5, 0.3706], ["N", 0.5, 0.8333, 0.3706], ["N", 0.5, 0.3333, 0.3706], ["N", 0.6667, 0.6667, 0.3706], ["N", 0.8333, 1.0, 0.3706], ["N", 0.6667, 0.1667, 0.3706], ["N", 0.8333, 0.5, 0.3706], ["N", 0.0, 0.8333, 0.3706], ["N", 1.0, 0.3333, 0.3706], ["H", 0.3333, 1.0, 0.3484], ["H", 0.1667, 0.1667, 0.3484], ["H", 0.3333, 0.5, 0.3484], ["H", 0.5, 0.8333, 0.3484], ["H", 0.6667, 0.6667, 0.3484], ["H", 0.6667, 0.1667, 0.3484], ["H", 0.8333, 0.5, 0.3484], ["H", 0.0, 0.8333, 0.3484], ["H", 1.0, 0.3333, 0.3484], ["Ga", 0.9945, 0.4973, 0.0005], ["Ga", 0.1617, 0.8373, 0.0013], ["Ga", 0.0086, 0.0107, 0.0015], ["Ga", 0.1743, 0.3405, 0.9986], ["Ga", 0.3241, 0.6659, 0.9994], ["Ga", 0.3429, 0.174, 0.0005], ["Ga", 0.5037, 0.5063, 0.0004], ["Ga", 0.6668, 0.8325, 0.9996], ["Ga", 0.4989, 0.0023, 0.0002], ["Ga", 0.6699, 0.3423, 0.0022], ["Ga", 0.8356, 0.6729, 0.9999], ["Ga", 0.826, 0.1608, 0.9951], ["N", 0.1608, 0.6675, 0.0142], ["N", 0.3336, 0.0027, 0.0141], ["N", 0.1758, 0.177, 0.0143], ["N", 0.3353, 0.5073, 0.0135], ["N", 0.4958, 0.8328, 0.0128], ["N", 0.503, 0.34, 0.0155], ["N", 0.6697, 0.6689, 0.0147], ["N", 0.8353, 0.004, 0.0127], ["N", 0.6672, 0.1694, 0.0126], ["N", 0.8371, 0.5076, 0.0153], ["N", 0.999, 0.8396, 0.0148], ["N", 0.9981, 0.3283, 0.0113], ["Ga", 0.1659, 0.6665, 0.0565], ["Ga", 0.3337, 0.0007, 0.0565], ["Ga", 0.1685, 0.1687, 0.0565], ["Ga", 0.3337, 0.5008, 0.0562], ["Ga", 0.4992, 0.8326, 0.0558], ["Ga", 0.5002, 0.3343, 0.057], ["Ga", 0.6674, 0.6666, 0.0565], ["Ga", 0.8336, 0.001, 0.0556], ["Ga", 0.6676, 0.1668, 0.0558], ["Ga", 0.8343, 0.5018, 0.057], ["Ga", 0.9993, 0.8335, 0.0569], ["Ga", 0.9994, 0.3312, 0.0551], ["N", 0.0, 0.5, 0.0704], ["N", 0.1667, 0.8333, 0.0704], ["N", 0.0, 0.0, 0.0704], ["N", 0.1667, 0.3333, 0.0704], ["N", 0.3333, 0.6667, 0.0704], ["N", 0.3333, 0.1667, 0.0704], ["N", 0.5, 0.5, 0.0704], ["N", 0.6667, 0.8333, 0.0704], ["N", 0.5, 0.0, 0.0704], ["N", 0.6667, 0.3333, 0.0704], ["N", 0.8333, 0.6667, 0.0704], ["N", 0.8333, 0.1667, 0.0704], ["Ga", 0.0, 0.5, 0.113], ["Ga", 0.1667, 0.8333, 0.113], ["Ga", 0.0, 0.0, 0.113], ["Ga", 0.1667, 0.3333, 0.113], ["Ga", 0.3333, 0.6667, 0.113], ["Ga", 0.3333, 0.1667, 0.113], ["Ga", 0.5, 0.5, 0.113], ["Ga", 0.6667, 0.8333, 0.113], ["Ga", 0.5, 0.0, 0.113], ["Ga", 0.6667, 0.3333, 0.113], ["Ga", 0.8333, 0.6667, 0.113], ["Ga", 0.8333, 0.1667, 0.113], ["N", 0.1667, 0.6667, 0.127], ["N", 0.3333, 1.0, 0.127], ["N", 0.1667, 0.1667, 0.127], ["N", 0.3333, 0.5, 0.127], ["N", 0.5, 0.8333, 0.127], ["N", 0.5, 0.3333, 0.127], ["N", 0.6667, 0.6667, 0.127], ["N", 0.8333, 1.0, 0.127], ["N", 0.6667, 0.1667, 0.127], ["N", 0.8333, 0.5, 0.127], ["N", 0.0, 0.8333, 0.127], ["N", 1.0, 0.3333, 0.127], ["Ga", 0.1667, 0.6667, 0.1696], ["Ga", 0.3333, 1.0, 0.1696], ["Ga", 0.1667, 0.1667, 0.1696], ["Ga", 0.3333, 0.5, 0.1696], ["Ga", 0.5, 0.8333, 0.1696], ["Ga", 0.5, 0.3333, 0.1696], ["Ga", 0.6667, 0.6667, 0.1696], ["Ga", 0.8333, 1.0, 0.1696], ["Ga", 0.6667, 0.1667, 0.1696], ["Ga", 0.8333, 0.5, 0.1696], ["Ga", 0.0, 0.8333, 0.1696], ["Ga", 1.0, 0.3333, 0.1696], ["N", 0.0, 0.5, 0.1835], ["N", 0.1667, 0.8333, 0.1835], ["N", 0.0, 0.0, 0.1835], ["N", 0.1667, 0.3333, 0.1835], ["N", 0.3333, 0.6667, 0.1835], ["N", 0.3333, 0.1667, 0.1835], ["N", 0.5, 0.5, 0.1835], ["N", 0.6667, 0.8333, 0.1835], ["N", 0.5, 0.0, 0.1835], ["N", 0.6667, 0.3333, 0.1835], ["N", 0.8333, 0.6667, 0.1835], ["N", 0.8333, 0.1667, 0.1835], ["Ga", 0.0, 0.5, 0.2261], ["Ga", 0.1667, 0.8333, 0.2261], ["Ga", 0.0, 0.0, 0.2261], ["Ga", 0.1667, 0.3333, 0.2261], ["Ga", 0.3333, 0.6667, 0.2261], ["Ga", 0.3333, 0.1667, 0.2261], ["Ga", 0.5, 0.5, 0.2261], ["Ga", 0.6667, 0.8333, 0.2261], ["Ga", 0.5, 0.0, 0.2261], ["Ga", 0.6667, 0.3333, 0.2261], ["Ga", 0.8333, 0.6667, 0.2261], ["Ga", 0.8333, 0.1667, 0.2261], ["N", 0.1667, 0.6667, 0.24], ["N", 0.3333, 1.0, 0.24], ["N", 0.1667, 0.1667, 0.24], ["N", 0.3333, 0.5, 0.24], ["N", 0.5, 0.8333, 0.24], ["N", 0.5, 0.3333, 0.24], ["N", 0.6667, 0.6667, 0.24], ["N", 0.8333, 1.0, 0.24], ["N", 0.6667, 0.1667, 0.24], ["N", 0.8333, 0.5, 0.24], ["N", 0.0, 0.8333, 0.24], ["N", 1.0, 0.3333, 0.24], ["H", 0.3333, 1.0, 0.2622], ["H", 0.1667, 0.1667, 0.2622], ["H", 0.3333, 0.5, 0.2622], ["H", 0.5, 0.8333, 0.2622], ["H", 0.6667, 0.6667, 0.2622], ["H", 0.6667, 0.1667, 0.2622], ["H", 0.8333, 0.5, 0.2622], ["H", 0.0, 0.8333, 0.2622], ["H", 1.0, 0.3333, 0.2622], ["O", 0.411, 0.3569, 0.916], ["O", 0.2123, 0.9566, 0.7573], ["O", 0.9109, 0.2945, 0.7366], ["O", 0.6525, 0.0144, 0.6987], ["Al", 0.7935, 0.2949, 0.7597], ["O", 0.2019, 0.6918, 0.7399], ["Ga", 0.5133, 0.5526, 0.7285], ["O", 0.6838, 0.385, 0.9637], ["O", 0.2676, 0.3738, 0.8107], ["O", 0.0408, 0.9862, 0.6532], ["O", 0.7699, 0.4347, 0.8572], ["O", 0.7275, 0.4123, 0.7542], ["Al", 0.6574, 0.3481, 0.8889], ["Al", 0.8186, 0.5864, 0.7394], ["O", 0.6223, 0.2091, 0.9115], ["Ga", 0.106, 0.6311, 0.7759], ["O", 0.0073, 0.5172, 0.6503], ["Al", 0.1717, 0.4348, 0.8714], ["O", 0.3145, 0.406, 0.8671], ["O", 0.1084, 0.4197, 0.6946], ["O", 0.5096, 0.5039, 0.9606], ["O", 0.4777, 0.988, 0.9589], ["O", 0.9599, 0.4669, 0.9607], ["Ga", 0.603, 0.3935, 0.8354], ["Al", 0.452, 0.7968, 0.8956], ["O", 0.0197, 0.8558, 0.708], ["O", 0.6625, 0.8035, 0.9616], ["Al", 0.5418, 0.3755, 0.9424], ["O", 0.5774, 0.5414, 0.8258], ["O", 0.5897, 0.2967, 0.8028], ["Al", 0.5534, 0.3422, 0.768], ["Ga", 0.9966, 0.8626, 0.9409], ["O", 0.2589, 0.5748, 0.846], ["O", 0.8989, 0.9819, 0.8592], ["Ga", 0.6343, 0.1289, 0.8049], ["Al", 0.1227, 0.7544, 0.8964], ["O", 0.2324, 0.1438, 0.7099], ["O", 0.4276, 0.848, 0.8594], ["O", 0.6987, 0.6521, 0.7484], ["O", 0.1698, 0.1669, 0.9061], ["O", 0.0065, 0.1473, 0.7008], ["O", 0.3031, 0.7294, 0.6899], ["O", 0.4304, 0.6442, 0.9094], ["O", 0.4434, 0.0278, 0.8121], ["O", 0.1618, 0.8502, 0.961], ["Al", 0.7191, 0.9389, 0.673], ["Ga", 0.0761, 0.3127, 0.7288], ["O", 0.871, 0.7174, 0.8497], ["O", 0.5082, 0.0154, 0.6522], ["Ga", 0.9198, 0.9633, 0.7214], ["O", 0.9799, 0.6765, 0.7578], ["O", 0.709, 0.0952, 0.8437], ["O", 0.2711, 0.7594, 0.799], ["O", 0.8133, 0.0935, 0.651], ["Al", 0.3877, 0.1355, 0.7149], ["Ga", 0.0386, 0.0093, 0.8856], ["Al", 0.6216, 0.0849, 0.9334], ["O", 0.5012, 0.5069, 0.6504], ["O", 0.6652, 0.3825, 0.6488], ["O", 0.1925, 0.1271, 0.8556], ["O", 0.0871, 0.8861, 0.9042], ["Ga", 0.3428, 0.0461, 0.785], ["Ga", 0.8884, 0.1284, 0.8419], ["O", 0.533, 0.207, 0.6921], ["O", 0.3287, 0.2072, 0.6532], ["Ga", 0.2601, 0.7376, 0.8389], ["Al", 0.3569, 0.6976, 0.7245], ["Al", 0.842, 0.5246, 0.9419], ["Al", 0.5896, 0.9113, 0.8411], ["Al", 0.3261, 0.2652, 0.8815], ["O", 0.8437, 0.5705, 0.7029], ["O", 0.9887, 0.5566, 0.8134], ["O", 0.1879, 0.2848, 0.7535], ["Al", 0.4407, 0.7962, 0.7861], ["O", 0.5021, 0.6809, 0.7017], ["O", 0.3195, 0.6048, 0.6465], ["O", 0.2147, 0.3572, 0.9579], ["O", 0.7012, 0.4758, 0.9159], ["O", 0.5959, 0.9222, 0.8026], ["Al", 0.1582, 0.1504, 0.6742], ["O", 0.7783, 0.8114, 0.8022], ["O", 0.8903, 0.9246, 0.9175], ["O", 0.1297, 0.4714, 0.7813], ["O", 0.7686, 0.1056, 0.9551], ["O", 0.8756, 0.6872, 0.9595], ["O", 0.6055, 0.9412, 0.9117], ["Al", 0.7855, 0.8055, 0.8427], ["Al", 0.8768, 0.9682, 0.7812], ["Al", 0.2907, 0.4457, 0.7746], ["O", 0.8639, 0.6756, 0.6504], ["O", 0.0628, 0.0314, 0.9625], ["O", 0.8136, 0.8688, 0.6888], ["Al", 0.6394, 0.148, 0.6778], ["O", 0.9705, 0.108, 0.8075], ["O", 0.3767, 0.2082, 0.9607], ["Ga", 0.3092, 0.837, 0.9474], ["O", 0.012, 0.0035, 0.7563], ["O", 0.6269, 0.7875, 0.8541], ["O", 0.3457, 0.5494, 0.7421], ["O", 0.1033, 0.7013, 0.8603], ["Ga", 0.0043, 0.3958, 0.8118], ["O", 0.8118, 0.2944, 0.6764], ["O", 0.6125, 0.8039, 0.6487], ["O", 0.7792, 0.9593, 0.749], ["O", 0.6375, 0.13, 0.7605], ["O", 0.2608, 0.6508, 0.9589], ["O", 0.3213, 0.9564, 0.7082], ["O", 0.4236, 0.1888, 0.7519], ["Ga", 0.619, 0.6388, 0.7877], ["Ga", 0.746, 0.9304, 0.9341], ["Ga", 0.505, 0.3534, 0.671], ["O", 0.1351, 0.4523, 0.9069], ["Ga", 0.2139, 0.1942, 0.9444], ["O", 0.1124, 0.2651, 0.6509], ["Al", 0.1019, 0.5317, 0.9355], ["O", 0.8289, 0.2716, 0.7969], ["O", 0.1857, 0.8212, 0.6501], ["O", 0.4816, 0.4533, 0.7697], ["Al", 0.9397, 0.8211, 0.6737], ["Ga", 0.6393, 0.9915, 0.7393], ["O", 0.4736, 0.8347, 0.7487], ["O", 0.0193, 0.3188, 0.848], ["Ga", 0.3974, 0.5245, 0.8338], ["O", 0.2976, 0.8073, 0.9082], ["Al", 0.48, 0.6433, 0.6648], ["Al", 0.1948, 0.1222, 0.7527], ["Ga", 0.338, 0.8982, 0.6728], ["Ga", 0.8366, 0.4824, 0.6703], ["Ga", 0.1385, 0.8175, 0.7307], ["Al", 0.9241, 0.5995, 0.8448], ["O", 0.445, 0.6404, 0.796], ["O", 0.0095, 0.6112, 0.9181], ["O", 0.4992, 0.2978, 0.868], ["O", 0.2426, 0.1349, 0.7917], ["Ga", 0.3816, 0.4993, 0.9325], ["Ga", 0.1705, 0.5741, 0.6712], ["Ga", 0.9605, 0.2568, 0.6741], ["Ga", 0.1674, 0.1853, 0.82], ["O", 0.4924, 0.4065, 0.7075]]}, "definitions": "The barrier for holes is the channel's valence edge less the insulator's, and that for electrons is the insulator's conduction edge less the channel's. By our own rule, the glass's valence edge passes over one filled level for every 20 anions, which in oxides usually puts it 0.2 to 0.7 eV under the highest, and with nitrogen can put it further. Its conduction edge passes over up to as many empty levels that are spread over fewer than ten atoms.", "notes_on_the_results": {"known_limit": "Against 12 measured cases on GaN and SiC, ten of this method's conduction edges were within about 0.8 eV, as often high as low. MgO's was about 3 eV too low, and that of an oxide of Al and Ti 1.5 eV too high. So a change in the barrier for electrons between insulators was no better than predicting none. "}, "run_times": ["r²SCAN and HSE06 on the channel's crystal (4 atoms): 11 s on 16 vCPUs (Intel Xeon).", "melt, quench and vibrations of the glass with PET-MAD, 6 runs (125 atoms): 2,563 to 3,198 s each on 4 vCPUs (AMD EPYC).", "r²SCAN relaxation of the glass in the DFT code, 6 runs (125 atoms): 83 to 258 s each on 16 vCPUs (AMD EPYC).", "levels of the glass in the DFT code, once with HSE06 and twice with dielectric-dependent PBE0, 6 runs (125 atoms): 264 to 330 s each on 16 vCPUs (AMD EPYC).", "melt and quench of the insulator on the channel with PET-MAD, 10 runs (307 atoms): 721 to 1,979 s each on 16 vCPUs (AMD EPYC, Intel Xeon).", "r²SCAN relaxation of the stack in the DFT code, 10 runs (397 atoms): 374 to 680 s each on 16 vCPUs (AMD EPYC, Intel Xeon)."]}